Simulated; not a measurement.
{"formula": "LiTl2MnF6", "space_group": "I4/mmm", "property": "refractive index and optical absorption", "method": {"name": "r²SCAN+U by independent particles, moved to HSE06's gap, without excitons, local fields, phonons or spin–orbit coupling", "program": "dft", "known_error": "We have no test on magnets, and in our tests on 54 other crystals with direct gaps over 1.2 eV, it missed the refractive index measured below the gap by 3% on average."}, "notes": ["In a magnet one shift for all transitions is crude, and those within an ion's own shell, which colour many such crystals, are missing. If p, d or f levels of Tl form a band edge, spin–orbit coupling mixes them, which can brighten a weak or forbidden transition, though not one that parity forbids.", "The onsets share the error of HSE06's gap. In our tests on 44 magnetic insulators of 3d metals, HSE06 missed the measured gap, mostly an edge of absorption, by 0.7 eV on average, and was usually too wide.", "Coordinates of k are in the reciprocal axes of the conventional cell.", "The remaining notes are on the crystal's structure and ground state.", "In our tests on five chlorides and bromides, the gap in r²SCAN with a U was up to 1.5 eV too narrow. We have tested no fluoride, whose gap may be several eV too narrow.", "r²SCAN+U can choose the wrong magnetic order, or give one to a crystal that really has none."], "caution": "The crystal's structure or ground state is in some doubt; see the notes after the results.", "values": {"refractive_index_at_long_wavelengths": 1.79, "electronic_permittivity": 3.2, "refractive_index_at_589_nm": 1.82, "refractive_index_at_589_nm_by_polarisation": {"across c": 1.85, "along c": 1.77}, "birefringence_at_long_wavelengths": 0.069, "birefringence_at_589_nm": 0.077, "abbe_number": 29, "onset_of_direct_absorption_at_1_per_μm_eV": 3.15, "onset_above_band_gap_eV": 0.1, "onset_of_direct_absorption_at_10_per_μm_eV": 5.96, "direct_absorption_at_589_nm_per_μm": 0, "efficiency_of_an_ideal_solar_cell_0.5_μm_thick_by_direct_absorption_percent": 2.1}, "structure": {"cell": {"a": 5.847, "c": 8.262}, "sites": [["Li", "2a", 0, 0, 0], ["Tl", "4d", 0, 0.5, 0.25], ["Mn", "2b", 0, 0, 0.5], ["F", "4e", 0, 0, 0.2396], ["F", "8h", 0.2734, 0.2734, 0]], "relaxed_in": "r²SCAN+U (U = 1.7 eV on Mn)", "starting_structure": "a calculated one from the Open Quantum Materials Database"}, "ground_state": {"method": "r²SCAN+U", "program": "dft", "energy_above_hull_meV_per_atom": 10, "magnetic_order": "ferromagnetic", "kind_of_order_is_decided_in_this_method": false}, "notes_on_the_results": {"notes": ["Every transition is moved up by 1.18 eV, which makes the least direct gap 3.04 eV, as in HSE06. That is also its band gap.", "The transition across r²SCAN+U's least direct gap, at the zone-boundary point k = (0.5, 0.5, 0), is forbidden or nearly so: its Kane energy 2|p|²/m is under 0.01 eV. The first transition at that point whose mean Kane energy is 1 eV or more lies 2.36 eV higher.", "The polarisations' onsets lie close together: their spread, from where one reaches 1 per μm to where all do, is 0.01 eV.", "Up to 10 eV, the mean ε₂, smoothed by 0.1 eV, has peaks of 0.30 at 3.3 eV, 5.2 at 7.5 eV, 4.1 at 8.6 eV and 6.1 at 9.6 eV.", "Sunlight (AM1.5G) offers 1.6 mA/cm² above the band gap of 3.04 eV, of which a film 500 nm thick on a mirror, with no reflection at its front, absorbs 0.8. With only the radiative loss of a perfect absorber with that gap, a film's efficiency would be 2.1%.", "The remaining notes are on the crystal's structure and ground state.", "The magnetic order is undecided, since the lowest states are too close to rank with confidence.", "The gap depends on the order: in r²SCAN+U and on the same k-points, another state, with opposed spins and no net moment, has a gap that is 0.20 eV wider."]}, "run_times": {"this_property": ["HSE06 single point with band energies (10 atoms, 75 k-points, bands at 6 k-points, spin-polarised): 27 s on 16 vCPUs (Intel Xeon).", "r²SCAN+U single point with independent-particle optics (10 atoms, 384 k-points, 192-point k-mesh for the optics, 81 bands, k·p interpolation between the k-points, spin-polarised): 1.8 min on 4 vCPUs (Intel Xeon).", "r²SCAN+U single point with independent-particle optics (10 atoms, 384 k-points, 1 k-point for the optics, 20 empty bands, spin-polarised): 73 s on 4 vCPUs (Intel Xeon).", "Together these used 19 vCPU-minutes."]}}